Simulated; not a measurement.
{"step": "CCCCC* → CCCC* + C*", "face": "Ru(10-15)", "about": "Part of a survey of atoms and small clusters of C, B, Si and P, some with N or O, which a precursor or co-reactant might leave in the thermal atomic layer deposition of Ru on itself. The slab was cut from the crystal at rev-vdW-DF2's lattice (a = 2.711, c = 4.276 Å), and is 7.2 Å thick, with its lowest 50% of atoms held. It has narrow (0001) terraces, between steps of both close-packed sorts. In rev-vdW-DF2's tests of this slab with Cl, CO and an adatom, a finer k-mesh than the energies' moved an energy of adsorption by up to 0.01 eV (0.6%), a wider cell (where the site was the same) by 0.01 eV (0.6%), and more held layers by 0.13 eV (7.0%), where the percentages are of those energies' mean size.", "method": "Plane-wave PAW DFT in our DFT code. rev-vdW-DF2 made the structures and vibrations, from starts that learned potentials proposed, and r²SCAN+rVV10, optB88-vdW and RPBE are single points on those structures. optB88-vdW is close kin to rev-vdW-DF2, so their agreement shows little, and RPBE has no dispersion, so it binds large fragments too weakly. A star marks what is adsorbed. Each fragment is alone in its cell on a clean face, where a film that grows is crowded and rough. Energies are electronic, with no zero-point energy unless they say so. The slab is Ru80, with its lowest 40 atoms held, in a cell of 1.35 nm² by 20 Å, with a dipole correction. Its k-mesh is 2×2 shifted for structures and 3×3 for energies, which are extrapolated from a Gaussian smearing of 0.2 eV. Each energy had a search for lower electronic states. rev-vdW-DF2's also tested for a magnet, and the other methods have spin only where it found one. Wavenumbers are with the slab held still, so by the reduced mass the stretch of a bond to one of its atoms is too low, by up to about half where that atom is much the lighter. Reactants and products are each at their lowest found, and apart, from runs that aren't among those timed here. Atoms count as bonded within 1.22 times the sum of their covalent radii plus 0.1 Å, and hollows of different stacking aren't told apart.", "search": "The learned potential PET-MAD began 18 scans and 40 guesses with the bonds half made, and refined the lowest, which it also tried at 24 other places. Another learned potential climbed from 32 copies of the lowest tops. DFT tried 2 of the lowest paths, and a lower one may exist. Moves between sites and conformers are taken to be faster than the step. One calculator jumped between all these structures, which is the likely cause of any warning on its trajectory's energy.", "known_errors": ["Against 15 barriers of small molecules on Ru, Rh, Ir and NiAl, derived from measurements (three are those of functionals that match molecular beams, one of them RPBE), the mean absolute error was 0.41 eV (46% of the mean size) in rev-vdW-DF2, 0.50 (55%) in r²SCAN+rVV10, 0.35 (39%) in optB88-vdW and 0.16 (18%) in RPBE. On average rev-vdW-DF2 put the 7 from the gas 0.56 eV (77%) too low, the 5 splittings on the surface 0.29 eV (31%) too low and the 3 recombinations 0.28 eV (22%) too high. In rev-vdW-DF2, 29 differences between them of over 0.2 eV (0.87 on average) were 58% off, and 86% had the right sign. So rev-vdW-DF2 missed our pass mark (0.2 eV and 25%, with differences under 50% off and 85% right in sign). RPBE met it. Trends between faces are barely tested. No measured case had a halogen, a precursor or a large ligand, or was on Mo or a silicide.", "No measured case had B, Si, P, a bare cluster or a C–C scission, and the error in an energy of formation grows with each atom.", "A random 162 steps were searched again on PET-MAD alone, about three times as hard and from another seed. In rev-vdW-DF2 its top was over 0.1 eV lower (about 14% of a typical barrier) in 24, and that much higher in 11. Only 10 of the lower ones were converged saddles that lead to the products, and those were at most 0.5 eV lower.", "As a test of the program alone, VASP made r²SCAN+rVV10 single points on the same structures for 1099 steps of smaller fragments without spin. Its barriers differed from our DFT code's by a mean 0.004 eV (0.6% of their mean size), and by at most 0.03."], "outcome": "The top is a saddle that was converged on DFT's forces, with a negative curvature along its mode. DFT relaxations from its two sides gave the structures before and after it. Those could stop at 0.05 eV/Å, so either may be a shelf and no true minimum.", "top_above_the_reactants_eV": {"rev-vdW-DF2": 1.06, "r²SCAN+rVV10": 1.09, "optB88-vdW": 1.1, "RPBE": 1.09, "range": "0.04 eV, 4% of their mean size (0.04 eV without RPBE)"}, "reaction_energy_eV": {"rev-vdW-DF2": -0.62, "r²SCAN+rVV10": -0.69, "optB88-vdW": -0.52, "RPBE": -0.58, "range": "0.17 eV, 28% of their mean size (0.17 eV without RPBE)", "signs": "agree"}, "rates": {"about": "By transition-state theory, at kT/h over the highest in free energy of the top and the two sides, with no tunnelling, diffusion or count of equivalent paths. Where two fragments meet, a constant is per site, and is to be multiplied by both coverages. The adsorbate's atoms vibrate harmonically on a rigid slab, with imaginary modes and those under 50 cm⁻¹ raised to that, which understates the entropy of what is loosely bound.", "°C": [200, 300, 400], "forward": {"rev-vdW-DF2_zero_point_change_to_the_top_eV": -0.05, "rev-vdW-DF2_prefactor_over_the_top_at_300_°C_per_s": "7.1e+12", "log10_rate_constant_per_s": {"rev-vdW-DF2": [2.1, 4.0, 5.3], "r²SCAN+rVV10": [1.7, 3.7, 5.1], "optB88-vdW": [1.6, 3.6, 5.0], "RPBE": [1.7, 3.7, 5.1], "range": [0.5, 0.4, 0.3], "range_without_RPBE": [0.5, 0.4, 0.3]}}, "backward": {"rev-vdW-DF2_zero_point_change_to_the_top_eV": -0.01, "rev-vdW-DF2_prefactor_over_the_top_at_300_°C_per_s": "4.7e+12", "log10_rate_constant_per_s": {"rev-vdW-DF2": [-5.1, -1.9, 0.2], "r²SCAN+rVV10": [-6.1, -2.8, -0.5], "optB88-vdW": [-4.4, -1.4, 0.7], "RPBE": [-4.9, -1.9, 0.3], "range": [1.7, 1.4, 1.2], "range_without_RPBE": [1.7, 1.4, 1.2]}}}, "in_rev-vdW-DF2": {"apart": {"CCCCC*": "C to 4 Ru; C to 2 Ru (×2); C to 3 Ru (×2)", "C*": "C to 5 Ru", "CCCC*": "C to 4 Ru (×2); C to 2 Ru (×2)"}, "along_the_path": {"before": {"eV_against_the_top_on_the_structures_mesh": -1.05, "parting_C1–C2_Å": 1.4, "bonded": "C to 4 Ru; C to 2 Ru (×2); C to 3 Ru (×2)"}, "top": {"eV_against_the_top_on_the_structures_mesh": 0.0, "parting_C1–C2_Å": 1.96, "bonded": "C to 4 Ru; C to 2 Ru (×3); C to 3 Ru"}, "after": {"eV_against_the_top_on_the_structures_mesh": -0.61, "parting_C1–C2_Å": 2.7, "bonded": "C to 5 Ru; C to 4 Ru; C to 2 Ru (×2); C to 3 Ru"}}, "at_the_top": {"bonds_to_the_slab_Å": {"C1–Ru(s)": [2.03, 2.08, 2.11, 2.13], "C2–Ru(s)": [1.95, 2.04], "C3–Ru(s)": [2.16, 2.29], "C4–Ru(s)": [2.13, 2.14], "C5–Ru(s)": [2.03, 2.03, 2.13]}, "own_bonds_Å": {"C2–C3": 1.42, "C3–C4": 1.48, "C4–C5": 1.43}, "bader_charge_e": -1.86, "bader_charges_e": {"C1": -0.59, "C2": -0.33, "C3": -0.21, "C4": -0.25, "C5": -0.48}, "work_function_eV": {"clean": 4.87, "with_it": 5.04}, "d_band_centre_of_the_bonded_atoms_when_clean_eV": -1.46, "largest_move_of_a_slab_atom_Å": 0.15, "wavenumbers_cm-1": "420i 283 356 378 400 411 429 446 483 496 547 618 889 1102 1128", "structure_Å": "C1 0.00 0.00 0.00; C2 -0.41 1.87 0.42; C3 -1.41 2.88 0.48; C4 -0.88 4.26 0.56; C5 -1.67 5.32 0.01; Ru(s) -0.58 -1.43 -1.43; Ru(s) -0.82 1.22 -1.47; Ru(s) 1.68 -1.14 -0.09; Ru(s) 1.45 1.56 -0.08; Ru(s) -1.15 3.94 -1.53; Ru(s) -3.20 2.39 -0.61; Ru(s) 1.13 4.24 -0.12; Ru(s) -1.41 6.70 -1.45; Ru(s) -3.58 5.09 -0.64"}}, "run_times": ["a search for a fragment's poses with the learned potential PET-MAD (85 atoms): 752 s on 16 vCPUs (Intel Xeon).", "a search for a step's saddles with the learned potential PET-MAD (85 atoms): 593 s on 16 vCPUs (Intel Xeon).", "rev-vdW-DF2 search for a saddle and its ends in our DFT code, with the learned potential PET-MAD choosing the steps (85 atoms): 1,271 s on 16 vCPUs (Intel Xeon).", "rev-vdW-DF2 relaxation of a slab in our DFT code (80 atoms): 45 s on 16 vCPUs (AMD EPYC).", "rev-vdW-DF2 single point on a slab in our DFT code, with a search for lower electronic states, 3 runs (80 to 85 atoms): 34 to 343 s each on 16 vCPUs (AMD EPYC).", "r²SCAN+rVV10 single point on a slab in our DFT code, with a search for lower electronic states, 2 runs (80 to 85 atoms): 133 to 415 s each on 16 vCPUs (AMD EPYC, Intel Xeon).", "optB88-vdW single point on a slab in our DFT code, with a search for lower electronic states, 2 runs (80 to 85 atoms): 45 to 64 s each on 16 vCPUs (AMD EPYC).", "RPBE single point on a slab in our DFT code, with a search for lower electronic states, 2 runs (80 to 85 atoms): 31 to 52 s each on 16 vCPUs (AMD EPYC).", "searches for saddles and their ends with a learned potential, and not DFT (85 atoms): 18 s on one shared H100.", "rev-vdW-DF2 force constants of an adsorbate by finite differences in our DFT code (85 atoms): 1,536 s on 16 vCPUs (Intel Xeon)."]}